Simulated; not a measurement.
{"material": "Mo(110) on HfO₂(210) (polar orthorhombic hafnia structure)", "family": "metal films on oxides and halides", "design": {"metal": "Mo(110)", "substrate": "o-HfO2(210)"}, "interface": "Mo(110) on HfO₂(210) (polar orthorhombic hafnia structure)", "metal_structure": "bcc", "model": "A clean film on a clean face, at 0 K. It is strained to a common cell with at least six of its atoms to a layer, and never to a smaller one or a multiple of that, even where the two lattices match, so it usually meets the face at many different sites. The work of adhesion is the work to part them, or twice the metal's surface energy if that is less. The contact angle follows from it by the Young–Dupré equation.", "method": "r²SCAN+rVV10 with PAW at 450 eV, in the DFT code. The learned potential PET-MAD searched for the face's reconstruction and the film's placing, and DFT relaxed the lowest that it found, with the ceramic's lower half held and the film's outer layers rigid. There is no dipole correction. Each material's crystal and surface energy, and an insulator's band edges, were calculated once beforehand, and aren't among this design's timed runs.", "check_against_measurements": {"summary": "The work of adhesion was compared with published wetting, mostly read at second hand (Harding 1970, Ogino 1973, Li 1992, Gladkikh 2015, and others). Nearly all is of liquid drops, whose works were divided by 0.78, the median ratio of the liquids' measured tensions to the calculated surface energies. On 46 pairs, changes were 0.73 J/m² off, against 0.84 for predicting none, but changes of substrate alone were no better than predicting none, and Fe, Co and Ni on silica came out about 1 J/m² too low. So the least change is supported only for a change of metal. A single contact angle, fitted to all pairs, does better, at 0.60. Pairs that reacted in the laboratory were left out, though some are allowed here, such as Ti on MgO. The angle was not scored, and the height and the barrier are unchecked. Three pairs that were found later, on Y₂O₃ and BaTiO₃, were missed by 0.4 to 0.6 J/m², and leave those figures nearly as they are. Only 16 of the listed crystals were compared, so the rest are unchecked, as are films of Sb, Bi and compounds.", "properties": {"work of adhesion": {"bar": "missed, with an error in a change of 0.73 J/m² where at most 0.45 was allowed, and 73% of signs right where 80% were needed", "least_change_taken_as_resolved": "0.8 J/m²"}}, "failed": {"a work of adhesion's change between two substrates": "an error in a change of 0.68 J/m², against a bar of 0.45 and 0.60 for predicting no change"}}, "known_limit": "The work to part is the strained film's, while the metal's surface energy is the unstrained one. The contact angle, the cap on the work of adhesion and any interface energy therefore mix the two, and may be biased where the strain changes the film's area by over 5%, as it does in this cell. The size of that bias wasn't calculated.", "work_of_adhesion_J_per_m2": 1.78, "work_to_part_J_per_m2": 1.78, "work_to_part_before_sides_relax_J_per_m2": 2.62, "work_to_part_by_PET_MAD_J_per_m2": 1.23, "given_back_as_sides_relax_J_per_m2": {"film": 0.21, "ceramic": 0.64}, "contact_angle_degrees": 118, "metal_surface_energy_J_per_m2": 3.37, "ceramic_surface_energy_mean_of_both_faces_J_per_m2": 1.91, "first_layer_above_highest_ceramic_atom_angstrom": 1.5, "first_layer_to_nearest_ceramic_atom": {"Mo–O": {"least_angstrom": 1.99, "mean_angstrom": 2.63, "film_atoms": 15, "film_atoms_near_the_least": 7, "near_means_within_angstrom": 0.35}, "Mo–Hf": {"least_angstrom": 2.71, "mean_angstrom": 3.21, "film_atoms": 15, "film_atoms_near_the_least": 5, "near_means_within_angstrom": 0.35}}, "in_the_top_angstrom_of_a_cell_of_the_bare_face": "4 O and 2 Hf", "area_angstrom2": 114.2, "film_principal_strains": [0.0699, 0.0183], "angle_as_laid_between_film_shortest_in_plane_bond_and_face_shortest_repeat_degrees": 53.4, "k_mesh": [3, 2, 1], "electron_barrier_with_HSE06_edges_eV": 2.22, "ceramic_HSE06_gap_on_its_mesh_eV": 6.14, "barrier_range_over_the_middle_atoms_eV": 0.75, "barrier_definition": "The bulk's HSE06 conduction edge, lined up on the electrostatic potential at the slab's middle atoms, less the slab's r²SCAN+rVV10 Fermi level. The range is the span of those atoms' line-ups. That span is between single sites of a thin, relaxed slab, and isn't the mean's error. In 173 test designs the innermost atoms alone moved the mean by at most about 0.25 eV.", "bulk_HSE06_and_r2SCAN_edges_seconds_on_16_CPUs": 103, "crystals": ["HfO₂ is indexed in Pca21, with a = 5.230 Å, b = 5.018 Å, c = 5.045 Å, as DFT relaxed it. It started from the Materials Project's entry mp-685097, which PET-MAD relaxed first."], "structure_relaxed_by_PET_MAD": {"cell_angstrom": [[0.0, -10.09, 0.0], [11.317, -5.045, 0.0], [0.0, 0.0, 28.171]], "elements": ["O", "O", "Hf", "Hf", "Hf", "Hf", "O", "O", "O", "O", "O", "O", "O", "O", "O", "O", "O", "O", "Hf", "Hf", "Hf", "Hf", "O", "O", "O", "O", "Hf", "Hf", "Hf", "Hf", "O", "O", "O", "O", "O", "O", "O", "O", "O", "O", "O", "O", "Hf", "Hf", "Hf", "Hf", "O", "O", "O", "O", "Hf", "Hf", "Hf", "Hf", "O", "O", "O", "O", "O", "O", "O", "O", "O", "O", "O", "O", "Hf", "Hf", "Hf", "Hf", "O", "O", "O", "O", "Hf", "Hf", "Hf", "Hf", "O", "O", "O", "O", "O", "O", "O", "O", "O", "O", "O", "O", "Hf", "Hf", "Hf", "Hf", "O", "O", "Mo", "Mo", "Mo", "Mo", "Mo", "Mo", "Mo", "Mo", "Mo", "Mo", "Mo", "Mo", "Mo", "Mo", "Mo", "Mo", "Mo", "Mo", "Mo", "Mo", "Mo", "Mo", "Mo", "Mo", "Mo", "Mo", "Mo", "Mo", "Mo", "Mo", "Mo", "Mo", "Mo", "Mo", "Mo", "Mo", "Mo", "Mo", "Mo", "Mo", "Mo", "Mo", "Mo", "Mo", "Mo", "Mo", "Mo", "Mo", "Mo", "Mo", "Mo", "Mo", "Mo", "Mo", "Mo", "Mo", "Mo", "Mo", "Mo", "Mo"], "positions_angstrom": [[10.199, -9.206, 5.508], [10.199, -14.25, 5.508], [0.212, -8.022, 6.302], [0.212, -2.978, 6.302], [5.941, -9.956, 6.146], [5.941, -4.911, 6.146], [4.4, -8.933, 5.5], [4.4, -3.888, 5.5], [7.528, -8.741, 6.277], [7.528, -3.696, 6.277], [7.642, -6.174, 6.505], [7.642, -11.219, 6.505], [1.828, -9.152, 6.467], [1.828, -4.107, 6.467], [1.839, -6.641, 6.583], [1.839, -1.596, 6.583], [5.186, -6.652, 6.861], [5.186, -11.697, 6.861], [3.476, -7.803, 6.874], [3.476, -2.758, 6.874], [9.126, -9.978, 7.008], [9.126, -4.933, 7.008], [10.366, -6.66, 7.223], [10.366, -11.705, 7.223], [5.681, -9.193, 7.959], [5.681, -4.148, 7.959], [7.016, -7.485, 7.928], [7.016, -12.53, 7.928], [1.586, -10.247, 8.193], [1.586, -5.202, 8.193], [11.048, -9.111, 8.012], [11.048, -14.156, 8.012], [3.173, -8.876, 8.583], [3.173, -3.831, 8.583], [3.252, -6.34, 8.79], [3.252, -11.385, 8.79], [8.513, -8.822, 8.686], [8.513, -13.867, 8.686], [8.553, -6.32, 8.994], [8.553, -11.365, 8.994], [0.805, -6.847, 9.258], [0.805, -1.802, 9.258], [10.24, -7.563, 9.221], [10.24, -12.608, 9.221], [4.739, -10.086, 9.523], [4.739, -5.041, 9.523], [5.848, -6.874, 9.529], [5.848, -11.919, 9.529], [1.324, -9.35, 10.223], [1.346, -4.341, 10.248], [2.491, -7.62, 10.276], [2.47, -2.569, 10.289], [8.377, -10.054, 10.544], [8.336, -4.993, 10.551], [6.469, -9.339, 10.562], [6.467, -4.28, 10.521], [10.02, -8.821, 10.838], [10.004, -13.868, 10.828], [10.036, -6.297, 11.102], [10.119, -11.335, 11.106], [4.029, -8.85, 11.052], [3.998, -3.828, 11.063], [4.207, -6.335, 11.356], [4.036, -11.384, 11.229], [7.503, -6.569, 11.9], [7.621, -11.659, 11.802], [5.78, -7.673, 11.581], [5.727, -2.58, 11.525], [0.273, -10.093, 11.806], [0.323, -5.033, 11.873], [1.678, -6.694, 11.915], [1.42, -1.739, 11.849], [8.235, -9.201, 12.576], [8.274, -4.168, 12.609], [9.44, -7.523, 12.676], [9.442, -12.547, 12.691], [3.88, -10.191, 12.882], [3.866, -5.113, 12.944], [2.042, -9.3, 12.813], [2.062, -4.182, 12.958], [5.515, -9.005, 13.238], [5.527, -4.007, 13.1], [5.315, -6.424, 13.804], [5.481, -11.559, 13.259], [10.906, -8.773, 13.248], [10.945, -13.809, 13.219], [10.902, -6.262, 13.661], [11.063, -11.339, 13.596], [2.579, -6.246, 14.68], [2.955, -1.446, 14.106], [1.27, -7.648, 13.713], [1.219, -2.504, 13.789], [7.048, -10.416, 13.633], [7.048, -5.308, 13.742], [8.434, -6.874, 14.374], [8.508, -11.816, 14.384], [9.815, -12.746, 16.099], [7.623, -11.25, 16.27], [5.316, -9.439, 16.193], [3.15, -7.832, 16.157], [0.802, -6.068, 16.144], [9.937, -9.466, 16.231], [7.584, -7.744, 16.108], [5.375, -6.272, 16.063], [3.115, -4.668, 16.189], [0.82, -2.784, 16.489], [9.935, -6.197, 15.907], [7.629, -4.328, 16.375], [5.376, -12.948, 16.139], [3.042, -11.229, 16.096], [0.85, -9.528, 16.231], [9.89, -14.557, 18.206], [7.612, -12.834, 18.334], [5.326, -11.179, 18.23], [3.091, -9.521, 18.289], [0.823, -7.834, 18.218], [9.887, -11.184, 18.25], [7.603, -9.5, 18.264], [5.348, -7.865, 18.253], [3.108, -6.153, 18.259], [0.844, -4.531, 18.328], [9.828, -7.834, 18.228], [7.61, -6.159, 18.231], [5.336, -4.436, 18.236], [3.119, -2.773, 18.285], [0.812, -1.034, 18.302], [9.875, -12.87, 20.448], [7.612, -11.188, 20.448], [5.348, -9.506, 20.448], [3.085, -7.825, 20.448], [0.822, -6.143, 20.448], [9.875, -9.506, 20.448], [7.612, -7.825, 20.448], [5.348, -6.143, 20.448], [3.085, -4.461, 20.448], [0.822, -2.78, 20.448], [9.875, -6.143, 20.448], [7.612, -4.461, 20.448], [5.348, -12.87, 20.448], [3.085, -11.188, 20.448], [0.822, -9.506, 20.448], [9.875, -14.551, 22.671], [7.612, -12.87, 22.671], [5.348, -11.188, 22.671], [3.085, -9.506, 22.671], [0.821, -7.825, 22.671], [9.875, -11.188, 22.671], [7.612, -9.506, 22.671], [5.348, -7.825, 22.671], [3.085, -6.143, 22.671], [0.821, -4.461, 22.671], [9.875, -7.825, 22.671], [7.612, -6.143, 22.671], [5.348, -4.461, 22.671], [3.085, -2.78, 22.671], [0.821, -1.098, 22.671]]}, "structure_relaxed_by_DFT": {"cell_angstrom": [[0.0, -10.09, 0.0], [11.317, -5.045, 0.0], [0.0, 0.0, 28.171]], "elements": ["O", "O", "Hf", "Hf", "Hf", "Hf", "O", "O", "O", "O", "O", "O", "O", "O", "O", "O", "O", "O", "Hf", "Hf", "Hf", "Hf", "O", "O", "O", "O", "Hf", "Hf", "Hf", "Hf", "O", "O", "O", "O", "O", "O", "O", "O", "O", "O", "O", "O", "Hf", "Hf", "Hf", "Hf", "O", "O", "O", "O", "Hf", "Hf", "Hf", "Hf", "O", "O", "O", "O", "O", "O", "O", "O", "O", "O", "O", "O", "Hf", "Hf", "Hf", "Hf", "O", "O", "O", "O", "Hf", "Hf", "Hf", "Hf", "O", "O", "O", "O", "O", "O", "O", "O", "O", "O", "O", "O", "Hf", "Hf", "Hf", "Hf", "O", "O", "Mo", "Mo", "Mo", "Mo", "Mo", "Mo", "Mo", "Mo", "Mo", "Mo", "Mo", "Mo", "Mo", "Mo", "Mo", "Mo", "Mo", "Mo", "Mo", "Mo", "Mo", "Mo", "Mo", "Mo", "Mo", "Mo", "Mo", "Mo", "Mo", "Mo", "Mo", "Mo", "Mo", "Mo", "Mo", "Mo", "Mo", "Mo", "Mo", "Mo", "Mo", "Mo", "Mo", "Mo", "Mo", "Mo", "Mo", "Mo", "Mo", "Mo", "Mo", "Mo", "Mo", "Mo", "Mo", "Mo", "Mo", "Mo", "Mo", "Mo"], "positions_angstrom": [[10.199, -9.206, 5.508], [10.199, -14.25, 5.508], [0.212, -8.022, 6.302], [0.212, -2.978, 6.302], [5.941, -9.956, 6.146], [5.941, -4.911, 6.146], [4.4, -8.933, 5.5], [4.4, -3.888, 5.5], [7.528, -8.741, 6.277], [7.528, -3.696, 6.277], [7.642, -6.174, 6.505], [7.642, -11.219, 6.505], [1.828, -9.152, 6.467], [1.828, -4.107, 6.467], [1.839, -6.641, 6.583], [1.839, -1.596, 6.583], [5.186, -6.652, 6.861], [5.186, -11.697, 6.861], [3.476, -7.803, 6.874], [3.476, -2.758, 6.874], [9.126, -9.978, 7.008], [9.126, -4.933, 7.008], [10.366, -6.66, 7.223], [10.366, -11.705, 7.223], [5.681, -9.193, 7.959], [5.681, -4.148, 7.959], [7.016, -7.485, 7.928], [7.016, -12.53, 7.928], [1.586, -10.247, 8.193], [1.586, -5.202, 8.193], [11.048, -9.111, 8.012], [11.048, -14.156, 8.012], [3.173, -8.876, 8.583], [3.173, -3.831, 8.583], [3.252, -6.34, 8.79], [3.252, -11.385, 8.79], [8.513, -8.822, 8.686], [8.513, -13.867, 8.686], [8.553, -6.32, 8.994], [8.553, -11.365, 8.994], [0.805, -6.847, 9.258], [0.805, -1.802, 9.258], [10.24, -7.563, 9.221], [10.24, -12.608, 9.221], [4.739, -10.086, 9.523], [4.739, -5.041, 9.523], [5.848, -6.874, 9.529], [5.848, -11.919, 9.529], [1.34, -9.365, 10.203], [1.351, -4.355, 10.218], [2.499, -7.622, 10.286], [2.477, -2.572, 10.299], [8.365, -10.052, 10.554], [8.344, -5.0, 10.557], [6.459, -9.343, 10.576], [6.473, -4.289, 10.502], [10.025, -8.834, 10.806], [10.027, -13.882, 10.799], [10.064, -6.308, 11.058], [10.124, -11.344, 11.089], [4.034, -8.838, 11.052], [4.011, -3.812, 11.051], [4.178, -6.311, 11.347], [4.043, -11.369, 11.215], [7.54, -6.606, 11.833], [7.63, -11.688, 11.769], [5.75, -7.636, 11.64], [5.729, -2.578, 11.52], [0.282, -10.108, 11.804], [0.344, -5.064, 11.862], [1.645, -6.744, 11.894], [1.442, -1.742, 11.822], [8.258, -9.229, 12.553], [8.307, -4.194, 12.565], [9.458, -7.542, 12.633], [9.448, -12.551, 12.678], [3.876, -10.203, 12.893], [3.9, -5.089, 12.997], [2.045, -9.317, 12.792], [2.07, -4.206, 12.88], [5.527, -9.033, 13.24], [5.583, -4.01, 13.07], [5.391, -6.479, 13.652], [5.481, -11.576, 13.241], [10.904, -8.802, 13.203], [10.938, -13.824, 13.2], [10.915, -6.276, 13.588], [11.065, -11.346, 13.592], [2.546, -6.228, 14.621], [2.956, -1.491, 14.05], [1.261, -7.681, 13.716], [1.205, -2.56, 13.767], [7.052, -10.427, 13.609], [7.101, -5.312, 13.719], [8.449, -6.914, 14.31], [8.485, -11.854, 14.333], [9.807, -12.84, 16.066], [7.657, -11.267, 16.23], [5.348, -9.397, 16.107], [3.193, -7.793, 16.106], [0.772, -6.074, 16.084], [9.919, -9.547, 16.181], [7.606, -7.774, 16.07], [5.389, -6.29, 16.02], [3.149, -4.665, 16.112], [0.82, -2.784, 16.441], [9.919, -6.216, 15.852], [7.63, -4.414, 16.33], [5.312, -13.145, 16.01], [2.98, -11.338, 16.028], [0.802, -9.574, 16.182], [9.883, -14.58, 18.202], [7.605, -12.854, 18.266], [5.31, -11.222, 18.136], [3.098, -9.552, 18.207], [0.823, -7.855, 18.147], [9.887, -11.228, 18.192], [7.593, -9.526, 18.232], [5.358, -7.883, 18.192], [3.098, -6.185, 18.198], [0.842, -4.586, 18.264], [9.819, -7.866, 18.182], [7.628, -6.216, 18.181], [5.335, -4.485, 18.184], [3.127, -2.793, 18.227], [0.793, -1.04, 18.242], [9.872, -12.897, 20.358], [7.608, -11.216, 20.358], [5.345, -9.534, 20.358], [3.081, -7.853, 20.358], [0.818, -6.171, 20.358], [9.872, -9.534, 20.358], [7.608, -7.853, 20.358], [5.345, -6.171, 20.358], [3.081, -4.489, 20.358], [0.818, -2.808, 20.358], [9.872, -6.171, 20.358], [7.608, -4.489, 20.358], [5.345, -12.897, 20.358], [3.081, -11.216, 20.358], [0.818, -9.534, 20.358], [9.872, -14.579, 22.581], [7.608, -12.897, 22.581], [5.345, -11.216, 22.581], [3.081, -9.534, 22.581], [0.818, -7.853, 22.581], [9.872, -11.216, 22.581], [7.608, -9.534, 22.581], [5.345, -7.853, 22.581], [3.081, -6.171, 22.581], [0.818, -4.489, 22.581], [9.872, -7.853, 22.581], [7.608, -6.171, 22.581], [5.345, -4.489, 22.581], [3.081, -2.808, 22.581], [0.818, -1.126, 22.581]]}, "notes_on_the_results": {"warnings": ["The ceramic's top, from which the height is taken, is at its highest O, and 0.33 Å above the bare face's. Of the atoms in its outer 1 Å, 2 of 10 O have risen by 0.32 to 0.33 Å, 3 of 4 Hf have risen by 0.12 to 0.25 Å and 3 of 10 O have sunk by 0.10 to 0.24 Å. The rest have kept their heights within 0.1 Å."]}, "run_times": ["search of a film's placings with PET-MAD (156 atoms): 216 s on 16 vCPUs (AMD EPYC).", "r²SCAN+rVV10 relaxation of a slab, 5 runs (60 to 156 atoms): 38 to 1,013 s each on 16 vCPUs (AMD EPYC, Intel Xeon).", "r²SCAN+rVV10 levels of a slab (156 atoms): 113 s on 16 vCPUs (AMD EPYC)."]}